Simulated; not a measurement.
{"formula": "NiS", "space_group": "P6_3/mmc", "property": "relaxed structure and ground state", "method": {"name": "PBE0", "program": "dft", "in_general": "The crystal is relaxed with density functional theory in a plane-wave PAW code, using PBE0, a hybrid functional with a quarter of exact exchange, with spin. DFT starts from a learned potential's guess (PET-MAD or PET-OMat) where that lies near the starting structure, and from the starting structure too where the guess goes far. A few collinear magnetic orders are tried wherever a moment survives, and the relaxation keeps the starting symmetry unless such an order lowers it. All this is at 0 K, for perfectly ordered crystals, without zero-point energy, spin–orbit coupling, a Hubbard U or long-range dispersion forces. Here r²SCAN relaxes each crystal first and searches its magnetic orders. PBE0 then relaxes it again on a coarser k-mesh, and its energy is corrected to the usual mesh by the change that r²SCAN shows between the two. In HSE06, where we tested it, that leaves an error of about 2 meV per atom in an insulator, and up to 20 in a metal. Where both functionals give a crystal no moments and a gap of over 0.15 eV, and r²SCAN shows that the coarser mesh displaces its structure, that is corrected in the same way.", "caveats": ["Elemental Ni's magnetic order and energy are in doubt, since its d orbitals have several states. In our tests in HSE06, a ferromagnet of lower symmetry lay 0.05 eV per atom below the cubic one that was compared."]}, "notes": ["Elemental Ni's magnetic order and energy are in doubt, since its d orbitals have several states. In our tests in HSE06, a ferromagnet of lower symmetry lay 0.05 eV per atom below the cubic one that was compared."], "caution": "Some of these results are doubtful; see the notes after them.", "structure": {"cell": {"a": 3.484, "c": 5.533}, "sites": [["Ni", "2a", 0, 0, 0], ["S", "2c", "1/3", "2/3", 0.25]], "relaxed_in": "PBE0", "starting_structure": "a measured one from the Crystallography Open Database", "before_relaxation": {"space_group": "P6_3/mmc", "cell": {"a": 3.439, "c": 5.351}, "sites": [["Ni", "2a", 0, 0, 0], ["S", "2c", "1/3", "2/3", 0.25]]}}, "values": {"volume_Å3_per_atom": 14.54, "density_g_per_cm3": 5.18, "formation_energy_eV_per_atom": -0.8, "band_gap_eV": 2.88, "least_direct_gap_eV": 3.26, "magnetic_order": "antiferromagnetic", "net_spin_moment_μB_per_formula_unit": 0.0, "largest_atomic_spin_moment_μB": 1.48}, "measured": ["Measured at 300 K: a = 3.439 Å and c = 5.351 Å (Trahan et al., Physical Review B, 1970; COD 9009240). The relaxed volume is 6.1% larger."], "notes_on_the_results": {"notes": ["Relaxed NiS: space group P6_3/mmc, 4 atoms in the primitive cell, 14.54 Å³ per atom, 5.18 g/cm³", "Neighbours: Ni has 6 S at 2.44 Å and 2 Ni at 2.77 Å [NiS₆ octahedron]. S has 6 Ni at 2.44 Å.", "Formation energy: −0.800 eV per atom, from fcc Ni (space group Fm-3m, antiferromagnetic in the lowest state that our search found in PBE0, unlike the real metal) and orthorhombic S₈ (space group Fddd).", "Magnetism: antiferromagnetic, with no net moment. Spins are opposed in all of the Ni–Ni pairs at 2.77 Å and in none at 3.48 Å. The spins form alternating (001) layers, 2.8 Å apart. The moments within atomic spheres, whose radii are about 0.4 of each atom's shortest bond and so grow with it, are Ni ±1.48 μB. r²SCAN searched the magnetic orders from 13 collinear starts, and its best with opposed spins was then relaxed in PBE0, as were parallel spins. In PBE0 it lies 209 meV per Ni below them. In r²SCAN itself, the best order with opposed spins lies 272 meV per Ni below parallel spins.", "r²SCAN had relaxed the crystal to 14.04 Å³ per atom.", "In our tests HSE06 gave gaps of over 1 eV to several magnetic chalcogenides of V to Ni that may really be metals. So this one's gap may be false too, and its energy and structure are less sure than usual.", "Band gap (PBE0): 2.88 eV, indirect, from A to a point near k = (0.25, 0, 0.4). The least direct gap is 3.26 eV, at a point near k = (0.2, 0, 0.43). On this structure r²SCAN's gap is 0.72 eV, and its least direct gap is 1.03 eV. Here k is in the reciprocal axes of the conventional cell."], "on_the_method": {"caveats": ["In our tests HSE06 gave gaps of over 1 eV to several magnetic chalcogenides of V to Ni that may really be metals. So this one's gap may be false too, and its energy and structure are less sure than usual."]}}, "run_times": {"this_calculation": ["r²SCAN single point, 22 runs: from 4 s (4 atoms, 700 k-points, light settings) to 17 s (4 atoms, 4,332 k-points, spin-polarised) on 4 vCPUs (AMD EPYC), summing to 2.8 min.", "r²SCAN relaxation, 2 runs (4 atoms, spin-polarised, 6 steps): 12 s (486 k-points) and 16 s (968 k-points) on 4 vCPUs (AMD EPYC).", "r²SCAN relaxation, 2 runs (spin-polarised): 10 s (8 atoms, 360 k-points, 6 steps) and 13 s (4 atoms, 4,693 k-points, 4 steps) on 16 vCPUs.", "PBE0 single point, 3 runs (4 atoms, spin-polarised): from 7 s (144 k-points) to 14 s (245 k-points) on 16 vCPUs, summing to 35 s.", "PBEsol+U single point, 4 runs (4 atoms, 75 k-points, spin-polarised): 4 to 8 s each on 4 vCPUs (AMD EPYC), summing to 28 s.", "PBE0 single point, 2 runs (4 atoms, 245 k-points, spin-polarised): 41 s to 2.0 min each on 16 vCPUs.", "PBEsol+U single point, 3 runs (4 atoms, 75 k-points, spin-polarised): 2 to 12 s each on 4 vCPUs (AMD EPYC), summing to 16 s.", "PBEsol+U search for the lowest filling of the orbitals (4 atoms, 75 k-points, spin-polarised, light settings): 38 s on 4 vCPUs (AMD EPYC).", "PBE0 relaxation, 2 runs (4 atoms, 245 k-points, spin-polarised, 5 steps): 25 to 32 s each on 16 vCPUs (AMD EPYC).", "r²SCAN single point with band energies, 2 runs (4 atoms, 847 k-points, spin-polarised): 7 s (bands at 86 k-points) and 11 s (bands at 257 k-points) on 4 vCPUs (AMD EPYC).", "PBE0 single point with band energies (4 atoms, 144 k-points, bands at 7 k-points, spin-polarised): 15 s on 16 vCPUs (Intel Xeon).", "Together these used 97 vCPU-minutes."]}}